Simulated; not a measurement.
{"formula": "BaSnO3", "space_group": "Pm-3m", "property": "the elastic constants, and the bulk, shear and Young's moduli", "method": {"name": "small strains, starting from the crystal as relaxed in PBE", "program": "our DFT code", "run_in": "PBE", "as_run": ["Our DFT code strained the relaxed crystal, in PBE."], "in_general": "The cell is strained slightly along each independent direction, its atoms are relaxed, and the elastic constants are read from the stresses, in the ground state's own method and magnetic order. The moduli are Hill's means for a dense polycrystal at 0 K. They say how a perfect crystal gives at first, and nothing of when it yields or breaks. Our DFT code, VASP or ABINIT gives the forces and stresses, and our own scripts fit the constants to them. Outside our DFT code they also relax the atoms, and they correct VASP's stress for its cutoff."}, "notes": ["Our DFT code strained the relaxed crystal, in PBE."], "structure": {"cell": {"a": 4.176}, "sites": [["Ba", "1a", 0, 0, 0], ["Sn", "1b", 0.5, 0.5, 0.5], ["O", "3c", 0, 0.5, 0.5]], "relaxed_in": "PBE", "starting_structure": "a measured one from the Crystallography Open Database"}, "values": {"bulk_modulus_in_GPa": 134, "shear_modulus_in_GPa": 89, "Young's_modulus_in_GPa": 218}, "notes_on_the_results": {"notes": ["Elastic constants in GPa (atoms relaxed under strains of about 1%): C₁₁ = 251, C₁₂ = 76.1, C₄₄ = 89.7.", "A polycrystal, by Hill's mean: bulk modulus 134 GPa, shear modulus 88.7 GPa, Young's modulus 218 GPa, Poisson's ratio 0.23."]}, "run_times": {"this_calculation": ["Our DFT code, PBE relaxation in a fixed cell for the elastic constants, 2 runs (5 atoms, 16×16×16 k-mesh, 1 step): 6 to 16 s each on 16 vCPUs (Intel Xeon)."]}}